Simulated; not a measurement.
{"formula": "CaVSi2O7", "space_group": "C2", "property": "refractive index and optical absorption", "method": {"name": "r²SCAN+U by independent particles, moved to HSE06's gap, without excitons, local fields, phonons or spin–orbit coupling", "program": "dft", "known_error": "We have no test on magnets, and in our tests on 54 other crystals with direct gaps over 1.2 eV, it missed the refractive index measured below the gap by 3% on average."}, "notes": ["The onsets share the error of HSE06's gap. In our tests on seven magnetic oxides of Ti or V, HSE06's gap was 0.9 to 2.2 eV wider than the measured one.", "Coordinates of k are in the reciprocal axes of the conventional cell.", "The remaining notes are on the crystal's structure and ground state.", "r²SCAN+U can choose the wrong magnetic order, or give one to a crystal that really has none.", "A U can give moments to a compound with one d electron that really has none, as it does the metal SrVO₃, and VO₂, whose ions really pair."], "caution": "Some of these results are doubtful; see the notes after them.", "structure": {"cell": {"a": 6.645, "b": 8.261, "c": 4.558, "beta": 99.53}, "sites": [["Ca", "2a", 0, 0, 0], ["V", "2a", 0, 0.6038, 0], ["Si", "4c", 0.2161, 0.2763, 0.4245], ["O", "2b", 0, 0.1993, 0.5], ["O", "4c", 0.1256, 0.7858, 0.27], ["O", "4c", 0.1749, 0.4428, 0.2384], ["O", "4c", 0.2124, 0.6341, 0.7904]], "relaxed_in": "r²SCAN+U (U = 1 eV on V)", "starting_structure": "a calculated one from the Alexandria database"}, "values": {"refractive_index_at_long_wavelengths": 1.87, "electronic_permittivity": 3.5, "refractive_index_at_589_nm": 1.92, "refractive_index_at_589_nm_by_polarisation": {"at 40° from c": 1.86, "along b": 1.89, "at 30° from a": 2.01}, "birefringence_at_long_wavelengths": 0.118, "birefringence_at_589_nm": 0.143, "abbe_number": 21, "onset_of_direct_absorption_at_1_per_μm_eV": 3.3, "onset_above_band_gap_eV": 0.24, "onset_of_direct_absorption_at_10_per_μm_eV": 3.32, "direct_absorption_at_589_nm_per_μm": 0, "efficiency_of_an_ideal_solar_cell_0.5_μm_thick_by_direct_absorption_percent": 1.4}, "ground_state": {"method": "r²SCAN+U", "program": "dft", "energy_above_hull_meV_per_atom": 56, "magnetic_order": "ferromagnetic"}, "notes_on_the_results": {"notes": ["Every transition is moved up by 1.70 eV, which makes the least direct gap 3.30 eV, as in HSE06. The band gap in HSE06 is 3.06 eV, and without phonons nothing is absorbed between the two.", "The transition across r²SCAN+U's least direct gap, at a point near k = (0, 0.61, 0), is weak: its Kane energy 2|p|²/m is 0.02 eV, as a mean over polarisations. No transition at that point up to 3.0 eV higher has a mean Kane energy of 1 eV. But absorption is strong just above that gap, so the transition across the least direct gap doesn't describe the edge.", "Up to 10 eV, the mean ε₂, smoothed by 0.1 eV, has peaks of 1.0 at 3.4 eV, 1.7 at 4.7 eV, 2.7 at 5.5 eV and 2.3 at 6.9 eV.", "Sunlight (AM1.5G) offers 1.6 mA/cm² above the band gap of 3.06 eV, of which a film 500 nm thick on a mirror, with no reflection at its front, absorbs 0.6 by direct transitions. With only the radiative loss of a perfect absorber with that gap, a film's efficiency would be 1.4%. That is as uncertain as the absorption near the edge.", "The shift exceeds the gap that it corrects, so the strength of the absorption near the edge is uncertain. Where that absorption is strong, the index is uncertain too, even at long wavelengths. In a magnet one shift for all transitions is crude, and those within an ion's own shell, which colour many such crystals, are missing."]}, "run_times": {"this_property": ["HSE06 single point with band energies (11 atoms, 75 k-points, bands at 7 k-points, spin-polarised): 39 s on 16 vCPUs (AMD EPYC).", "r²SCAN+U single point with independent-particle optics (11 atoms, 384 k-points, 77 bands, k·p interpolation between the k-points, spin-polarised): 34 s on 16 vCPUs (AMD EPYC).", "r²SCAN+U single point with independent-particle optics (11 atoms, 384 k-points, 1 k-point for the optics, 26 empty bands, spin-polarised): 47 s on 16 vCPUs (AMD EPYC).", "Together these used 32 vCPU-minutes."]}}